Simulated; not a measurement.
{"formula": "Ac3N2Cl3", "space_group": "Cmcm", "property": "relaxed structure and formation energy", "method": {"name": "r²SCAN+rVV10", "program": "dft", "known_error": "On compounds with a large volume per atom in our tests, it missed measured formation enthalpies by 0.06 eV per atom and volumes by 1.7% on average."}, "notes": ["A learned potential took the relaxation's first steps, and DFT finished it. No distortion of lower symmetry was looked for, except any that an order of spins or orbitals brings, so the crystal may be unstable against one.", "The values with spin–orbit coupling rest on a further run, with no atom moved. All the others leave it out.", "The hull is built from a list of measured and predicted phases of these elements, in the same method. Most of those were relaxed by a learned potential and then loosely by DFT, which in a few left the potential's cell as it was.", "A label such as Ac1 counts that element's sites, in the structure's order.", "The formation energy is relative to fcc Ac, N₂ molecules and Cl₂ molecules.", "Our list of phases has no other structure of this formula, so none was compared.", "Actinium has no stable isotope, so this crystal is radioactive.", "The gap in r²SCAN+rVV10 is typically 20 to 30% too narrow, by our tests."], "structure": {"cell": {"a": 4.075, "b": 13.663, "c": 14.067}, "sites": [["Ac", "4c", 0, 0.1964, 0.25], ["Ac", "8f", 0, 0.144, 0.54], ["N", "8f", 0, 0.2638, 0.0881], ["Cl", "4c", 0, 0.8565, 0.25], ["Cl", "8f", 0, 0.4492, 0.6224]], "relaxed_in": "r²SCAN+rVV10", "before_relaxation": {"source": "a calculated one from the Alexandria database", "space_group": "Cmcm", "cell": {"a": 4.137, "b": 14.225, "c": 14.085}, "sites": [["Ac", "4c", 0, 0.2006, 0.25], ["Ac", "8f", 0, 0.148, 0.5382], ["N", "8f", 0, 0.2651, 0.0872], ["Cl", "4c", 0, 0.8519, 0.25], ["Cl", "8f", 0, 0.4413, 0.6218]]}}, "values": {"formation_energy_eV_per_atom": -2.243, "energy_above_hull_meV_per_atom": 42, "cohesive_energy_eV_per_atom": 5.37, "band_gap_eV": 1.34, "gap_is_direct": false, "least_direct_gap_eV": 1.93, "density_g_per_cm3": 6.91, "volume_Å3_per_atom": 24.48, "magnetic_order": "none", "formation_energy_with_spin_orbit_eV_per_atom": -2.236, "band_gap_with_spin_orbit_eV": 1.33, "least_direct_gap_with_spin_orbit_eV": 1.93, "dimensions_of_bonding": 3, "is_polar": false, "nearest_neighbours_Å": {"Ac–N": 2.43, "Ac–Cl": 2.95}, "neighbours": {"Ac1": "2 N at 2.46 Å (136° apart) and 6 Cl (2 at 2.99 and 4 at 3.37 Å)", "Ac2": "3 N (1 at 2.43 and 2 at 2.49 Å), 5 Cl (1 at 2.95, 2 at 3.32 and 2 at 3.55 Å) and 8 Ac at 3.72 to 4.20 Å", "N": "4 Ac (1 at 2.43, 1 at 2.46 and 2 at 2.49 Å)", "Cl1": "4 Ac (2 at 2.95 and 2 at 2.99 Å)", "Cl2": "6 Ac (2 at 3.32, 2 at 3.37 and 2 at 3.55 Å)"}, "lowest_mixture_of_other_formulas": [{"formula": "Ac2NCl3", "space_group": "Ibam", "share_of_atoms": 0.75, "formation_energy_eV_per_atom": -2.595, "structure_is_by_analogy": true}, {"formula": "AcN", "space_group": "Fm-3m", "share_of_atoms": 0.25, "formation_energy_eV_per_atom": -1.354, "structure_is_by_analogy": true}], "energy_above_that_mixture_meV_per_atom": 42}, "notes_on_the_results": {"notes": ["Through its 2 N and 6 Cl, Ac1 shares faces with 4 Ac, edges with 6 Ac, and corners with 8 Ac. Through its 3 N and 5 Cl, Ac2 shares faces with 4 Ac, edges with 7 Ac, and corners with 5 Ac.", "No moments survive from a start with parallel spins.", "The band gap is indirect, from a point near k = (0.53, 0.11, 0) to the zone-boundary point k = (0, 1, 0). The least direct gap lies at the zone-boundary point k = (0, 1, 0). Here k is in the reciprocal axes of the conventional cell."]}, "run_times": {"relaxation_and_ground_state": ["The learned potential PET-MAD, first guess at the structure, which DFT may not use (16 atoms): 10 s on 4 vCPUs (Intel Xeon).", "r²SCAN+rVV10 single point, 3 runs (16 atoms): from 48 s (20 k-points) to 93 s (96 k-points) on 4 vCPUs (Intel Xeon), summing to 3.9 min.", "r²SCAN+rVV10 relaxation (16 atoms, 24 k-points, 8 steps): 1.7 min on 16 vCPUs (Intel Xeon).", "r²SCAN+rVV10 single point with band energies, 2 runs (16 atoms, 24 k-points): 13 s (bands at 24 k-points) and 24 s (bands at 61 k-points) on 16 vCPUs (Intel Xeon).", "r²SCAN+rVV10 single point with band energies (16 atoms, 24 k-points, bands at 14 k-points): 54 s on 4 vCPUs (Intel Xeon).", "r²SCAN+rVV10+SOC single point with band energies (16 atoms, 20 k-points, bands at 11 k-points): 2.6 min on 16 vCPUs (Intel Xeon).", "Together these used 99 vCPU-minutes."]}}